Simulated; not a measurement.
{"fragment": "Ta(HBr)NBr4", "formula": "TaHNBr5", "face": "ε-TaN(10-11)", "about": "Part of a network of reactions for the thermal atomic layer deposition of TaN on itself. The slab was cut from the crystal at rev-vdW-DF2's lattice (a = 5.210, c = 2.913 Å), and is 9.2 Å thick, with its lowest 58% of atoms held and N outermost. In rev-vdW-DF2 it had the lowest surface energy of 12 endings with the film's own formula, of 4 low-index faces that aren't polar, each in its smallest cell. In rev-vdW-DF2's tests of this slab with Cl, CO and an adatom, a finer k-mesh than the energies' moved an energy of adsorption by up to 0.02 eV (0.7%), a wider cell (where the site was the same) by 0.006 eV (0.3%), and more held layers by 0.03 eV (1.1%), where the percentages are of those energies' mean size. Vibrations are taken on a rigid slab, so by the reduced mass the stretch of a bond to one of its N, other than H's, can be a quarter or more too low. The film is taken to be this form of the crystal, though it may grow in another, or be amorphous.", "method": "Plane-wave PAW DFT. rev-vdW-DF2 made the structures and vibrations, from starts that learned potentials proposed, and r²SCAN+rVV10, optB88-vdW and RPBE are single points on those structures. optB88-vdW is close kin to rev-vdW-DF2, so their agreement shows little, and RPBE has no dispersion, so it binds large fragments too weakly. A star marks what is adsorbed. Each fragment is alone in its cell on a clean face, where a film that grows is crowded and rough. Energies are electronic, with no zero-point energy unless they say so. The slab is Ta48N48, with its lowest 56 atoms held, in a cell of 1.12 nm² by 27.5 Å, with a dipole correction. Its k-mesh is 2×2 shifted for structures and 3×3 shifted for energies, which are extrapolated from a Gaussian smearing of 0.2 eV. Each energy had a search for lower electronic states. rev-vdW-DF2's also tested for a magnet, and the other methods have spin only where it found one. Free molecules and solids were relaxed in rev-vdW-DF2 too, in cells and meshes of their own, and each method has one cutoff for them and the slab. Atoms count as bonded within 1.22 times the sum of their covalent radii plus 0.1 Å, and hollows of different stacking aren't told apart. Wavenumbers are with the slab held still, so by the reduced mass the stretch of a bond to one of its atoms is too low, by up to about half where that atom is much the lighter.", "search": "The learned potential PET-MAD relaxed 112 starts, which were made by docking it at random sites. It then tried 96 changes to the lowest. Another learned potential relaxed 144 more starts. DFT relaxed 5 of the proposed structures.", "known_errors": ["Against 9 binding energies of H, O and small molecules on Ru, Rh and Ir, derived from measurements, the mean absolute error was 0.33 eV (29% of the mean size) in rev-vdW-DF2, 0.49 (43%) in r²SCAN+rVV10, 0.33 (29%) in optB88-vdW and 0.29 (25%) in RPBE. In rev-vdW-DF2, all of them were too strong. RPBE's error is mostly that of NH₃ and two alkanes, which it binds too weakly or not at all. In rev-vdW-DF2, 7 differences between them of over 0.2 eV (0.61 on average) were 25% off, and 100% had the right sign. So rev-vdW-DF2 missed our pass mark (0.2 eV and 25%, with differences under 50% off and 85% right in sign). Trends between faces are barely tested. No measured case had a halogen, a precursor or a large ligand, or was on Mo or a compound.", "In all 26 whole reactions that were checked against tabulated enthalpies (of metal halides, carbonyls and RuO₄), all four methods put the way from the gaseous precursor to the film too far uphill, by a mean 1.6 to 1.9 eV a molecule (47% to 57% of the mean size). Their spread doesn't show this error, and how it's shared among the steps is unknown.", "A random 75 early fragments were searched again, about three times as hard and from another seed. In rev-vdW-DF2 that found a state over 0.1 eV lower (3% of a mean formation energy) in 6 of them, by at most 0.8 eV. The larger ones among them had had about 50 to 65 starts on PET-MAD, where later ones have 112."], "first_starts_that_became_something_else_on_PET-MAD": {"TaNBr2* + 3 Br* + H*": 24, "TaNBr3* + 2 Br* + H*": 24, "Ta(HBr)NBr2* + 2 Br*": 11, "TaNBr4* + Br* + H*": 10, "others": 36}, "formation_energy_eV": {"reaction": "Ta(solid) + 5 HBr(g) + NH3(g) → Ta(HBr)NBr4* + 3.5 H2(g)", "rev-vdW-DF2": -7.51, "r²SCAN+rVV10": -8.16, "optB88-vdW": -8.11, "RPBE": -5.26, "range": "2.90 eV, 40% of their mean size (0.65 eV without RPBE)", "signs": "agree"}, "in_rev-vdW-DF2": {"bonded": "Ta to 1 Ta; Br to 2 Ta; Br to 1 Ta; N to 2 Ta", "bonds_to_the_slab_Å": {"Ta1–Ta(s)": [3.4], "Br5–Ta(s)": [2.97, 3.2], "Br7–Ta(s)": [2.75], "N8–Ta(s)": [2.09, 2.17]}, "own_bonds_Å": {"Ta1–Br2": 3.14, "Br2–H3": 1.45, "Ta1–Br4": 2.47, "Ta1–Br5": 2.69, "Ta1–Br6": 2.51, "Ta1–Br7": 2.63, "Ta1–N8": 1.81}, "bader_charge_e": -1.33, "bader_charges_e": {"Ta1": 2.13, "Br2": -0.15, "H3": 0.17, "Br4": -0.49, "Br5": -0.57, "Br6": -0.52, "Br7": -0.53, "N8": -1.37}, "work_function_eV": {"clean": 4.28, "with_it": 4.27}, "d_band_centre_of_the_bonded_atoms_when_clean_eV": 0.9, "largest_move_of_a_slab_atom_Å": 0.16, "wavenumbers_cm-1": "16 22 30 39 44 53 61 70 72 87 95 100 117 139 154 184 211 230 240 282 329 447 890 2338", "poses_and_their_eV_above_it_on_the_structures_mesh": [["Ta to 1 Ta; Br to 2 Ta; Br to 1 Ta; N to 2 Ta", 0.0], ["Ta to 1 Ta; Br to 1 Ta (×2); N to 3 Ta", 0.05], ["Ta to 1 Ta; Br to 1 Ta; N to 2 Ta", 0.16], ["Ta to 1 Ta; Br to 1 Ta; N to 2 Ta", 0.23]], "structure_Å": "Ta1 0.00 0.00 2.35; Br2 -1.19 -0.15 5.25; H3 -0.18 0.89 5.31; Br4 1.63 -1.71 3.09; Br5 -1.76 -1.98 1.88; Br6 1.34 1.86 3.38; Br7 -1.95 1.75 2.06; N8 0.23 0.15 0.56; Ta(s) -0.75 1.82 -0.42; Ta(s) -2.95 -0.87 -0.88; Ta(s) -0.72 -3.40 -0.50; Ta(s) 0.60 -0.86 -1.23"}, "run_times": ["a search for a fragment's poses with the learned potential PET-MAD (104 atoms): 1,466 s on 16 vCPUs (Intel Xeon).", "relaxations with a learned potential, and not DFT (104 atoms): 43 s on one shared H100.", "rev-vdW-DF2 relaxation of a slab, 6 runs (96 to 104 atoms): 72 to 696 s each on 16 vCPUs (AMD EPYC, Intel Xeon).", "rev-vdW-DF2 single point on a slab, with a search for lower electronic states, 4 runs (96 to 104 atoms): 88 to 900 s each on 16 vCPUs (AMD EPYC, Intel Xeon).", "r²SCAN+rVV10 single point on a slab, with a search for lower electronic states, 2 runs (96 to 104 atoms): 280 to 781 s each on 16 vCPUs (AMD EPYC, Intel Xeon).", "optB88-vdW single point on a slab, with a search for lower electronic states, 2 runs (96 to 104 atoms): 107 to 127 s each on 16 vCPUs (AMD EPYC, Intel Xeon).", "RPBE single point on a slab, with a search for lower electronic states, 2 runs (96 to 104 atoms): 74 to 103 s each on 16 vCPUs (AMD EPYC, Intel Xeon).", "rev-vdW-DF2 force constants of an adsorbate by finite differences in the DFT code, 2 runs (104 atoms): 482 to 570 s each on 16 vCPUs (AMD EPYC)."]}